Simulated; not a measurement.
{"formula": "BiCuO2", "space_group": "Immm", "property": "elastic stiffness", "method": {"name": "r²SCAN, from the stresses under strains of about 1% with the atoms relaxed, at 0 K", "program": "dft", "known_error": "In our tests of r²SCAN on semiconductors and insulators without moments, the bulk modulus was typically 6% from the measured one (167 crystals), and the shear modulus 4%, mostly too high (57)."}, "notes": ["The constants are the independent ones, in Voigt's notation, with x along a and y in the plane of a and b.", "The values leave out spin–orbit coupling.", "The remaining notes are on the crystal's structure and ground state.", "r²SCAN binds monovalent Cu in oxides too weakly against divalent Cu and the metal, by about 0.1 eV for each Cu atom in our test against measurement. So it makes Cu₂O unstable against CuO and Cu, though the real one is stable.", "r²SCAN puts Cu's and Ag's filled d levels too high, so such a compound's gap is typically 0.8 to 1.5 eV too narrow, and can close."], "caution": "Some of these results are doubtful; see the notes after them.", "values": {"bulk_modulus_GPa": null, "shear_modulus_GPa": null, "young_modulus_GPa": null, "poisson_ratio": null, "elastically_stable": false, "elastic_constants_GPa": {"C11": 96.3, "C12": 46.2, "C13": 64.0, "C22": 137, "C23": 12.7, "C33": 185, "C44": 11.9, "C55": -1.4, "C66": 25.7}, "density_g_per_cm3": 7.67}, "structure": {"cell": {"a": 3.999, "b": 5.915, "c": 11.15}, "sites": [["Bi", "4i", 0, 0, 0.3053], ["Cu", "4g", 0, 0.2204, 0], ["O", "8l", 0, 0.2518, 0.162]], "relaxed_in": "r²SCAN", "starting_structure": "a calculated one from the Alexandria database"}, "ground_state": {"method": "r²SCAN", "program": "dft", "energy_above_hull_meV_per_atom": 95, "magnetic_order": "none"}, "notes_on_the_results": {"notes": ["The crystal is mechanically unstable, and has no moduli: the strain ε₅ lowers its energy. That strain's stiffness is so near zero that a small error could reverse this.", "The remaining notes are on the crystal's structure and ground state.", "Another structure of this formula, one from the Materials Project in space group P2_1/m, lies 46 meV per atom below the crystal."]}, "run_times": {"this_property": ["r²SCAN relaxation in a fixed cell for the elastic constants, 7 runs (8 atoms, 432 k-points): from 8 s (2 steps) to 27 s (6 steps) on 16 vCPUs (AMD EPYC), summing to 2.0 min.", "r²SCAN single point for the elastic constants (8 atoms, 432 k-points): 11 s on 4 vCPUs (AMD EPYC).", "Together these used 33 vCPU-minutes."]}}